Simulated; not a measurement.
{"formula": "BaCa2Ge2", "space_group": "P2_1/m", "property": "optical response and colour of a metal", "method": {"name": "r²SCAN", "program": "dft", "known_error": "In our tests on 21 metals, its reflectance near 633 nm missed the measured one by 4 percentage points in the median, but by 19 to 28 in copper, TiN and AuAl₂, and in an earlier test by 38 in VN."}, "notes": ["The spectrum is that of independent particles, without local fields or spin–orbit coupling. The free electrons' damping isn't calculated, but taken as 0.1 eV. The transitions between bands are smeared by 0.1 eV, and their lifetimes, which would smooth peaks and dips, are left out.", "A reflectance is a flat surface's at normal incidence, and the colour is that of its mirror reflection in daylight. They and ε are means over polarisations. The film is free-standing and has that mean ε, and the sunlight is AM1.5G. The sphere is far smaller than the wavelength, and a value for a range is a mean over photon energy."], "structure": {"cell": {"a": 5.327, "b": 4.722, "c": 12.314, "beta": 95.74}, "sites": [["Ba", "2e", 0.1886, 0.25, 0.2471], ["Ca", "2e", 0.3331, 0.25, 0.88], ["Ca", "2e", 0.7507, 0.25, 0.5038], ["Ge", "2e", 0.2824, 0.25, 0.641], ["Ge", "2e", 0.8585, 0.25, 0.987]], "relaxed_in": "r²SCAN", "starting_structure": "a calculated one from the Alexandria database"}, "values": {"unscreened_plasma_energy_of_free_electrons_eV": null, "polarisation_of_plasmon_and_onset": "none, as they are those of the mean ε", "lowest_plasmon_eV": null, "interband_onset_eV": null, "reflectance_percent": {"450 nm": 50, "550 nm": 48, "633 nm": 44, "650 nm": 43}, "permittivity_at_633_nm": {"ε1": 14, "ε2": 14}, "interband_ε2": {"0.5 eV": 3.0, "0.75 eV": 2.8, "1 eV": 2.4, "1.25 eV": 4.7, "1.5 eV": 8.5, "2 eV": 14, "3 eV": 16, "5 eV": 4.1}, "colour_CIELAB": {"L*": 74, "a*": -3, "b*": -3, "C*": 4}, "sunlight_absorbed_by_an_opaque_piece_percent": 57, "daylight_through_a_10_nm_film_percent": 24, "width_of_hyperbolic_range_eV": 0.22, "absorption_of_a_small_sphere_in_water_um2_per_um3": {"400 to 700 nm": 11, "700 to 1350 nm": 2.3}, "mean_interband_ε2_from_800_to_2500_nm": 4.1}, "ground_state": {"method": "r²SCAN", "program": "dft", "energy_above_hull_meV_per_atom": 71, "magnetic_order": "none"}, "notes_on_the_results": {"notes": ["In this method it is a semimetal, whose few free carriers depend on how the Fermi level is smeared. Their plasma energy comes out about 1.4 eV (2.2 along b, 0.9 along a and 0.5 perpendicular to the ab plane), which is too rough to count as a value, and the plasmon gets none either.", "Up to 8 eV, the mean ε₂ of the transitions between bands has a local peak of 20 at 2.4 eV. It is already over 1 at 0.3 eV, the lowest energy that is looked at, so no onset is given.", "At 633 nm, depending on the polarisation, the reflectance runs from 42 to 47%, a contrast of 5 points.", "The absorption of a small sphere of it in water has no strong, clear peak between 0.5 and 5 eV, but rises to 98 μm² per μm³ by 5 eV. The sphere's plasmon needs ε₁ near −3.5 and a small ε₂.", "From 0.3 eV, the lowest energy that is looked at, to 0.52 eV the crystal is hyperbolic: ε₁ is negative for one polarisation and positive for another, and in both larger in size than ε₂. The loss matters least at 0.44 eV, where ε is −22 + 14i along b and 11 + 2.1i perpendicular to the ab plane. Its upper end is set by the negative ε₁, and just beyond it ε is −8.5 + 9.1i along b."]}, "run_times": {"this_property": ["r²SCAN single point with independent-particle optics (10 atoms, 210 k-points, 105-point k-mesh for the optics, 172 bands, k·p interpolation between the k-points): 44 s on 16 vCPUs (AMD EPYC)."]}}